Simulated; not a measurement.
{"formula": "CsBeVSe3", "space_group": "Cmcm", "property": "magnetic ground state among collinear orders", "method": {"name": "r²SCAN+rVV10", "program": "dft", "known_error": "On insulators without a U in our tests, it told rightly whether a magnet has a net moment or is an antiferromagnet in 124 of 135, missed measured ordered moments by 0.4 μB on average, and gave an order to 9 of 22 that really have none. Its competing phases and elements may have used any of our builds. Put on one zero, their energies agreed within 0.13 meV per atom in nine of ten, but about one magnetic run in fifty ended in another state."}, "notes": ["The moments are spins alone, and a site's is that within a sphere whose radius is about 0.4 of its atom's shortest bond.", "A label such as Se2 counts that element's sites, in the structure's order.", "Without a U, the gap in r²SCAN+rVV10 of a compound with moments on an open d shell can be several times too narrow."], "caution": "Some of these results are doubtful; see the notes after them.", "values": {"magnetic_order": "antiferromagnetic", "kind_of_order_is_decided_in_this_method": true, "net_moment_μB_per_formula_unit": 0.0, "site_moments_μB": {"V": [1.85, -1.85], "Se2": [0.04, -0.04]}, "list_of_orders": [{"order": "spins opposed in none of the V–V pairs at 3.77 Å, all at 4.93 Å and all at 8.17 Å", "energy_meV_per_magnetic_atom": -13.7}, {"order": "the ground state's order (spins opposed in none of the V–V pairs at 3.77 Å, all at 4.93 Å and none at 8.17 Å)", "energy_meV_per_magnetic_atom": -13.5}, {"order": "spins opposed in none of the V–V pairs at 3.77 Å, half at 4.93 Å and none at 8.17 Å", "energy_meV_per_magnetic_atom": -8.2}, {"order": "spins opposed in none of the V–V pairs at 3.77 Å, half at 4.93 Å and all at 8.17 Å", "energy_meV_per_magnetic_atom": -8.0}, {"order": "parallel spins", "energy_meV_per_magnetic_atom": 0}]}, "structure": {"cell": {"a": 3.72, "b": 15.809, "c": 10.01}, "sites": [["Cs", "4c", 0, 0.2595, 0.25], ["Be", "4c", 0, 0.5347, 0.25], ["V", "4a", 0, 0, 0], ["Se", "4c", 0, 0.9505, 0.25], ["Se", "8f", 0, 0.3928, 0.5587]], "relaxed_in": "r²SCAN+rVV10", "starting_structure": "a calculated one from the Open Quantum Materials Database"}, "ground_state": {"method": "r²SCAN+rVV10", "program": "dft", "energy_above_hull_meV_per_atom": 25}, "notes_on_the_results": {"notes": ["By their coarse meshes of k-points, the list's energies can be several meV off.", "Spins are parallel out to 3.72 Å, and opposed in all of the V–V pairs at 5.01 Å and in all at 6.24 Å. The spins form alternating (001) layers, 5.0 Å apart. The pairs that Se bridges at over 140° are V–Se–V at 5.01 Å (145°), all opposed.", "This is the lowest state found from ten collinear starts. The list's distances and energies, per V, are from rougher runs with fewer k-points, on the structure relaxed from parallel spins. With the two compared states relaxed and with the full k-points, this state lies 30 meV per V below parallel spins. The order that is lowest in the list has no final run to set against this one, so the pattern of the opposed spins is in doubt. The list leaves out further states, from −1.5 up. In the list, the state at 0 is a metal.", "This order ends lower than in the list, after a relaxation that strains the crystal by up to 1.4%."]}}